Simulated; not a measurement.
{"title": "On SnF₄(001), one Sn atom takes 4 CH₃ in exchange for the surface's halide", "sort": "ligand exchange", "process": "A model of a step in thermal atomic layer etching. Materials and reagents are varied systematically, so this pair needn't be a known or workable etch.", "surface": "SnF₄(001). The reacting atom is one of the top Sn atoms, chosen for its low coordination. It starts with 6 F as neighbours, of which 2 F are terminal.", "notation": "Each energy is that of its equation's right side less the left, so it's negative where energy is released. What isn't in square brackets is a gas.", "series": [{"series": "On fluorides and fluorinated surfaces, a metal atom takes 4 CH₃ in exchange for the surface's halide", "what_changes": "the surface", "here": "SnF₄(001)"}, {"series": "On SnF₄(001), one Sn atom takes 4 of an anionic ligand in exchange for the surface's halide", "what_changes": "the ligand", "here": "CH₃"}, {"series": "On SnF₄(001), one Sn atom takes one CH₃ after another", "what_changes": "their number", "here": 4}, {"series": "On fluorides and fluorinated surfaces, a metal atom takes as many CH₃ as its valence", "what_changes": "the surface", "here": "SnF₄(001)"}], "method": {"slab": "The slab was cut from the crystal, at r²SCAN+rVV10's lattice, as a stoichiometric and nonpolar one whose ending the learned potential PET-MAD chose. Both its sides were relaxed in r²SCAN+rVV10 before its lowest atoms were held. For this record DFT relaxed all but the 40 held atoms of the slab's 150 (Sn₃₀F₁₂₀), in a periodic cell of 12.84 by 12.84 Å at 90° (1.65 nm²) that is 30 Å high.", "dft": "Plane-wave PAW DFT in our DFT code, with a cutoff of 570 eV (around which the plane waves fade out), the Γ point alone, Gaussian smearing of 0.02 eV and a dipole correction. Each gas is one molecule in a box, at the same cutoff. Structures were converged on r²SCAN+rVV10's own forces, to 0.03 eV/Å unless a doubt says otherwise, by our optimiser, in which a learned potential only chooses the next point. Each energy is then a single point with a search for lower electronic states, magnetic ones included. The values in HSE06-D3(BJ), rev-vdW-DF2, RPBE and ωB97M-V are such single points on r²SCAN+rVV10's structures, and not those methods' own minima or saddles. RPBE has no dispersion term, so can put a state that dispersion binds, as it does a large adsorbed molecule, far too high.", "search": "Each changed surface was searched with the potential PET-MAD-S 1.6, learned from r²SCAN without spin, with D3(BJ) added, in 432 to 480 relaxations from random starts, short hot dynamics, ligands placed anew and hops of anions. Only forms in which every ligand is whole and bonded to the reacting atom, and no other metal atom has moved by over 1.6 Å, were counted. Those counts include a deeper search, from new starts and with more moves of anions, for the surface with 3 CH₃ on its Sn atom and 3 F fewer, the surface with 4 CH₃ on its Sn atom and 4 F fewer and the surface without its Sn atom and 4 F. The vacancy was also searched without the limit on moves, which gained 0.1 eV at most. More starts were then made from these states' forms and their relatives' (with other ligands, or more or fewer, on this slab or a like one), and most were first relaxed and ranked with a second learned potential. Such a start led DFT to the given form of [the surface with 4 CH₃ on its Sn atom and 4 F fewer]. This record's counts and times leave out that ranking, and the starts that weren't kept. Molecules' shapes and spins were searched with the learned potential OrbMol-v2. DFT relaxed the lowest one or few of each, and its own lowest is given. A lower form may exist.", "crystal": "The bulk crystal is SnF₄ in the space group I4/mmm, relaxed in r²SCAN+rVV10, with a 6×6×7 mesh of k-points."}, "known_errors": ["This sort missed our check against the temperatures at which chlorosilanes and TiCl₄ begin to etch fluoride powders, which tests only an order. Over 17 cases, the energy of an atom's whole removal from one flat face in r²SCAN+rVV10 put 28 of 38 like pairs (74%) in the measured order, where the mark was 75% and chance gives 50%. Those cases rest on seven slabs, and no other ligand or sort of surface was tested.", "A search with twice the effort and another seed led DFT to a form of one of the changed surfaces over 0.1 eV lower in 11 of 46 repeated cases (by up to 1.33 eV). Those repeats were made without any deeper search. On halides, slabs with 1.5 to 2.1 times the atoms changed 12 cases' energies by 0.076 eV on average (2.1% of their mean size), and by at most 0.22. VASP, on the same structures and where it found the same total moments, changed 26 cases' energies by 0.035 eV on average (1.3% of their mean size), and by at most 0.18. A finer k-mesh changed 24 cases' energies by 0.007 eV on average (0.2% of their mean size), and by at most 0.08.", "With two or more ligands on the atom, one search alone can miss a far lower form. ", "Molecules and crystals passed our check of the changes between like cases, against measured or tabulated enthalpies, which include the vibrations that these energies lack. r²SCAN+rVV10's mean errors, with their shares of the enthalpies' mean size, were 0.17 eV (5%) for 19 sublimations of halides, 0.10 eV (9%) for 13 gaseous dimers and adducts, 0.31 eV (33%) for 9 gas reactions that each exchange two to four F for Cl (half of it from InF₃ alone) and 0.33 eV (35%) for 4 reactions that form gaseous acetylacetonates. In the first two groups its values mostly lie above the enthalpies. On r²SCAN+rVV10's structures the four shares were 4, 8, 50 and 52% in HSE06-D3(BJ); 11, 10, 39 and 46% in rev-vdW-DF2; 43, 42, 41 and 53% in RPBE; 4, 5, 35 and 24% in ωB97M-V.", "Energies are electronic ones, extrapolated to no smearing, with no zero-point, thermal or entropy terms and no spin–orbit coupling. They hold for this slab and coverage, and the slab's size wasn't varied for this case.", "These are differences between minima. No barrier was calculated, nor any decomposition of the ligands, and each gas is the one written molecule, though some would condense or form larger ones."], "doubts": ["Some of these results are doubtful; see the notes after them."], "values": [{"quantity": "energy to take up the last ligand from its acid", "definition": "[the surface with 3 CH₃ on its Sn atom and 3 F fewer] + CH₄ → [the surface with 4 CH₃ on its Sn atom and 4 F fewer] + HF", "eV": {"r²SCAN+rVV10": 1.15, "HSE06-D3(BJ)": 1.09, "rev-vdW-DF2": 1.31, "ωB97M-V": 1.3}}, {"quantity": "energy for the atom to leave with its ligands", "definition": "[the surface with 4 CH₃ on its Sn atom and 4 F fewer] → [the surface without its Sn atom and 4 F] + Sn(CH₃)₄", "eV": {"r²SCAN+rVV10": 2.58, "HSE06-D3(BJ)": 2.32, "rev-vdW-DF2": 1.93, "RPBE": 0.09, "ωB97M-V": 2.26}, "agreement": "The 4 methods with dispersion agree on the sign, and span 0.65 eV, or 25% of r²SCAN+rVV10's value. RPBE, without dispersion, has the same sign as r²SCAN+rVV10."}, {"quantity": "energy for the atom to leave as its plain halide", "definition": "[the starting surface] → [the surface without its Sn atom and 4 F] + SnF₄", "eV": {"r²SCAN+rVV10": 4.56, "HSE06-D3(BJ)": 4.04, "rev-vdW-DF2": 3.28, "RPBE": 1.47, "ωB97M-V": 4.3}, "agreement": "The 4 methods with dispersion agree on the sign, and span 1.28 eV, or 28% of r²SCAN+rVV10's value. RPBE, without dispersion, has the same sign as r²SCAN+rVV10."}, {"quantity": "energy of the whole removal from this site", "definition": "[the starting surface] + 4 CH₄ → [the surface without its Sn atom and 4 F] + Sn(CH₃)₄ + 4 HF", "eV": {"r²SCAN+rVV10": 7.9, "HSE06-D3(BJ)": 6.75, "rev-vdW-DF2": 6.31, "RPBE": 4.63, "ωB97M-V": 7.22}, "agreement": "The 4 methods with dispersion agree on the sign, and span 1.59 eV, or 20% of r²SCAN+rVV10's value. RPBE, without dispersion, has the same sign as r²SCAN+rVV10."}, {"quantity": "energy of the whole removal from the bulk crystal", "definition": "[one Sn atom's share of the bulk crystal] + 4 CH₄ → Sn(CH₃)₄ + 4 HF", "eV": {"r²SCAN+rVV10": 5.47, "HSE06-D3(BJ)": 4.45, "rev-vdW-DF2": 4.49, "RPBE": 3.46, "ωB97M-V": 4.89}, "agreement": "The 4 methods with dispersion agree on the sign, and span 1.02 eV, or 19% of r²SCAN+rVV10's value. RPBE, without dispersion, has the same sign as r²SCAN+rVV10."}, {"quantity": "energy to take up the last ligand from another reagent", "definition": "[the surface with 3 CH₃ on its Sn atom and 3 F fewer] + Al(CH₃)₃ → [the surface with 4 CH₃ on its Sn atom and 4 F fewer] + AlF(CH₃)₂", "eV": {"r²SCAN+rVV10": -1.02, "HSE06-D3(BJ)": -0.95, "RPBE": 0.03, "ωB97M-V": -0.82}}, {"quantity": "energy of the whole removal from this site by that reagent", "definition": "[the starting surface] + 4 Al(CH₃)₃ → [the surface without its Sn atom and 4 F] + Sn(CH₃)₄ + 4 AlF(CH₃)₂", "eV": {"r²SCAN+rVV10": -0.78, "HSE06-D3(BJ)": -1.4, "rev-vdW-DF2": -2.11, "RPBE": -3.61, "ωB97M-V": -1.24}, "agreement": "The 4 methods with dispersion agree on the sign, and span 1.33 eV, or 171% of r²SCAN+rVV10's value. RPBE, without dispersion, has the same sign as r²SCAN+rVV10."}], "notes": ["In the search for the surface with 3 CH₃ on its Sn atom and 3 F fewer, the learned potential met a form 3.34 eV below its own lowest, in which a ligand broke up or bonded to another atom than a metal's, and which DFT didn't calculate (DFT met a form 0.91 eV lower in which a ligand was no longer bonded to the reacting atom). That form was passed over, so the state may be metastable.", "With 3 CH₃, the Sn atom has moved 3.0 Å from its site, and is already partly removed.", "In the search for the surface with 4 CH₃ on its Sn atom and 4 F fewer, the learned potential met a form 2.24 eV below the given one, in which a ligand broke up or bonded to another atom than a metal's, and which DFT didn't calculate. That form was passed over, so the state may be metastable.", "With 4 CH₃, the Sn atom has moved 2.1 Å from its site, and is already partly removed."], "states": {"about": "All of these are r²SCAN+rVV10's, unless a key names another method. An atom's number is its place in the cell, and a bonded neighbour is any atom within about 1.3 times the sum of the covalent radii. A slab's gap and edges are those of the whole thin slab at its k-points, surface states and underside included, so they aren't the material's own. Where a molecule has no bound empty level, its LUMO is a state of its box. The dipole is the whole cell's, and is positive where its positive end is on top. Numbers differ from state to state. Positions are those of the reacting atom, its ligands and their bonded neighbours, or of the atoms around a vacancy, with the vacuum along +z.", "each": [{"state": "the starting surface", "formula": "Sn₃₀F₁₂₀", "bonded_neighbours_Å": {"Sn13": "F79 1.87, F80 1.89, F78 2.03, F83 2.03, F117 2.03, F92 2.03"}, "bonds_that_tie_it_to_the_surface_Å": {"Sn13": [2.03, 2.03, 2.03, 2.03]}, "bader_charges_e": {"Sn13": 2.87}, "gap_eV": {"r²SCAN+rVV10": 4.47, "HSE06-D3(BJ)": 5.94}, "band_edges_from_the_vacuum_eV": {"r²SCAN+rVV10": {"highest_filled": -11.32, "lowest_empty": -6.85}, "HSE06-D3(BJ)": {"highest_filled": -12.55, "lowest_empty": -6.61}}, "dipole_e_Å": 0.0, "positions_Å": "Sn13 6.42 0.00 15.54; F78 7.06 1.93 15.56; F79 6.42 0.00 17.41; F80 6.42 0.00 13.65; F83 8.35 -0.64 15.56; F92 5.78 -1.93 15.56; F117 4.49 0.64 15.56"}, {"state": "the surface with 3 CH₃ on its Sn atom and 3 F fewer", "formula": "Sn₃₀C₃H₉F₁₁₇", "bonded_neighbours_Å": {"Sn13": "C156 2.12, C148 2.12, C152 2.12, F78 2.20"}, "bonds_that_tie_it_to_the_surface_Å": {"Sn13": [2.2]}, "ligands'_bonds_to_metal_atoms_Å": ["CH₃: C148–Sn13 2.12", "CH₃: C152–Sn13 2.12", "CH₃: C156–Sn13 2.12"], "rise_from_its_starting_place_Å": 2.63, "bader_charges_e": {"Sn13": 1.75, "C148": -0.42, "C152": -0.42, "C156": -0.4, "sum over the ligands": -0.83}, "gap_eV": {"r²SCAN+rVV10": 1.75, "HSE06-D3(BJ)": 2.54}, "dipole_e_Å": 0.88}, {"state": "the surface with 4 CH₃ on its Sn atom and 4 F fewer", "formula": "Sn₃₀C₄H₁₂F₁₁₆", "other_starts_relaxed_by_dft_lie_higher_by_eV": [0.27, 2.08, 2.08, 2.08, 2.1], "bonded_neighbours_Å": {"Sn13": "C147 2.13, C155 2.13, C151 2.31, C159 2.32"}, "bonds_that_tie_it_to_the_surface_Å": {"Sn13": "none"}, "ligands'_bonds_to_metal_atoms_Å": ["CH₃: C147–Sn13 2.13", "CH₃: C151–Sn10 2.27, C151–Sn13 2.31", "CH₃: C155–Sn13 2.13", "CH₃: C159–Sn13 2.32, C159–Sn16 2.27"], "rise_from_its_starting_place_Å": 2.07, "bader_charges_e": {"Sn13": 1.73, "C147": -0.4, "C151": -0.6, "C155": -0.4, "C159": -0.6, "sum over the ligands": -1.0}, "gap_eV": {"r²SCAN+rVV10": 2.84, "HSE06-D3(BJ)": 3.67}, "band_edges_from_the_vacuum_eV": {"r²SCAN+rVV10": {"highest_filled": -8.49, "lowest_empty": -5.65}, "HSE06-D3(BJ)": {"highest_filled": -9.07, "lowest_empty": -5.4}}, "dipole_e_Å": 1.05, "positions_Å": "Sn10 7.72 3.84 15.61; Sn13 6.42 0.00 17.61; Sn16 5.12 -3.84 15.61; C147 4.76 0.60 18.80; H148 5.07 0.49 19.84; H149 4.48 1.63 18.59; H150 3.89 -0.04 18.60; C151 7.03 1.78 16.26; H152 6.90 1.28 15.30; H153 6.20 2.30 16.72; H154 8.00 1.72 16.76; C155 8.08 -0.59 18.80; H156 8.35 -1.63 18.59; H157 7.77 -0.49 19.84; H158 8.94 0.03 18.60; C159 5.81 -1.78 16.26; H160 4.84 -1.71 16.76; H161 5.95 -1.28 15.30; H162 6.64 -2.30 16.72"}, {"state": "CH₄", "formula": "CH₄", "bonded_neighbours_Å": {"H1": "C2 1.09"}, "bader_charges_e": {"H1": -0.01, "C2": 0.02}}, {"state": "HF", "formula": "HF", "bonded_neighbours_Å": {"H1": "F2 0.92"}, "bader_charges_e": {"H1": 0.72, "F2": -0.72}}, {"state": "the surface without its Sn atom and 4 F", "formula": "Sn₂₉F₁₁₆", "other_starts_relaxed_by_dft_lie_higher_by_eV": [0.0, 0.07, 0.16], "bonded_neighbours_Å": {"F82": "Sn4 1.90", "F78": "Sn21 1.90", "F77": "Sn10 1.86", "F79": "Sn20 1.90", "Sn21": "F113 1.88, F78 1.90, F114 1.92, F123 2.08, F112 2.10, F143 2.13", "Sn15": "F92 1.86, F93 1.88, F102 2.00, F124 2.01, F91 2.04", "Sn10": "F77 1.86, F70 1.88, F67 2.00, F68 2.01, F69 2.04", "Sn20": "F105 1.89, F79 1.90, F111 2.02, F75 2.03, F99 2.04, F110 2.04"}, "gap_eV": {"r²SCAN+rVV10": 3.42, "HSE06-D3(BJ)": 4.88}, "dipole_e_Å": 0.05, "positions_Å": "Sn10 7.72 16.62 15.20; Sn15 5.11 9.08 15.18; Sn20 5.14 15.41 11.73; Sn21 2.71 14.12 15.61; F77 7.22 15.30 16.40; F78 4.50 13.52 15.63; F79 5.30 15.49 13.62; F82 8.34 12.18 15.63"}, {"state": "Sn(CH₃)₄", "formula": "SnC₄H₁₂", "bonded_neighbours_Å": {"Sn1": "C14 2.15, C6 2.15, C10 2.15, C2 2.15"}, "bader_charges_e": {"Sn1": 1.61, "C2": -0.39, "C6": -0.39, "C10": -0.39, "C14": -0.39}, "homo_lumo_gap_eV": {"r²SCAN+rVV10": 6.39, "HSE06-D3(BJ)": 6.62}, "positions_Å": "Sn1 8.67 8.25 9.00; C2 9.98 7.96 10.68; H3 10.98 8.34 10.45; H4 9.60 8.49 11.55; H5 10.06 6.90 10.92; C6 6.70 7.53 9.50; H7 6.03 7.64 8.65; H8 6.74 6.47 9.77; H9 6.29 8.09 10.34; C10 8.56 10.34 8.51; H11 7.89 10.50 7.67; H12 8.20 10.91 9.37; H13 9.55 10.72 8.24; C14 9.42 7.16 7.30; H15 9.51 6.10 7.54; H16 8.75 7.27 6.45; H17 10.41 7.53 7.02"}, {"state": "SnF₄", "formula": "SnF₄", "bonded_neighbours_Å": {"Sn1": "F5 1.88, F4 1.88, F2 1.88, F3 1.88"}, "bader_charges_e": {"Sn1": 2.72, "F5": -0.68}}, {"state": "Al(CH₃)₃", "formula": "AlC₃H₉", "bonded_neighbours_Å": {"Al1": "C2 1.95, C10 1.95, C6 1.95"}, "bader_charges_e": {"Al1": 2.35, "C10": -0.75}}, {"state": "AlF(CH₃)₂", "formula": "AlC₂H₆F", "bonded_neighbours_Å": {"Al1": "F2 1.66, C3 1.94, C7 1.94"}, "bader_charges_e": {"Al1": 2.41, "F2": -0.89, "C7": -0.77}}]}, "notes_on_the_results": {"doubts": ["In the surface with 4 CH₃ on its Sn atom and 4 F fewer no anion ties that atom to the surface, and SnC₄H₁₂ is held as a cation, with a Bader charge of +0.7. So that state is an ion pair, and not an adsorbed neutral molecule."]}, "run_times": ["r²SCAN+rVV10 relaxation in our DFT code, with the learned potential PET-MAD choosing the steps, 20 runs (145 to 162 atoms): 55 to 609 s each on 16 vCPUs (AMD EPYC, AMD EPYC 9755, Intel Xeon).", "r²SCAN+rVV10 single point in our DFT code, with a search for lower electronic states, 20 runs (145 to 162 atoms): 74 to 436 s each on 16 vCPUs (AMD EPYC, AMD EPYC 9755, Intel Xeon).", "search for low forms with the learned potential PET-MAD and D3(BJ), 11 runs (145 to 162 atoms): 1,946 to 8,498 s each on 16 vCPUs (AMD EPYC, Intel Xeon).", "search for low forms with the learned potential PET-MAD and D3(BJ) (150 atoms): 3,029 s on 32 vCPUs (AMD EPYC).", "rev-vdW-DF2 single point in our DFT code, with a search for lower electronic states, 5 runs (145 to 162 atoms): 54 to 290 s each on 16 vCPUs (AMD EPYC, AMD EPYC 9755, Intel Xeon).", "RPBE single point in our DFT code, with a search for lower electronic states, 5 runs (145 to 162 atoms): 41 to 143 s each on 16 vCPUs (AMD EPYC, AMD EPYC 9755, Intel Xeon).", "HSE06-D3(BJ) single point in our DFT code, with a search for lower electronic states, 2 runs (145 to 150 atoms): 19 to 20 s each on one H200.", "ωB97M-V single point in our DFT code, with a search for lower electronic states, 2 runs (145 to 150 atoms): 34 to 40 s each on one H200.", "HSE06-D3(BJ) single point in our DFT code, with a search for lower electronic states, 2 runs (145 to 159 atoms): 587 to 733 s each on 16 vCPUs (Intel Xeon, Intel Xeon 6975P-C).", "ωB97M-V single point in our DFT code, with a search for lower electronic states, 2 runs (145 to 159 atoms): 1,337 to 3,166 s each on 16 vCPUs (AMD EPYC, Intel Xeon).", "HSE06-D3(BJ) single point in our DFT code, with a search for lower electronic states (162 atoms): 27 s on one H100.", "ωB97M-V single point in our DFT code, with a search for lower electronic states (162 atoms): 52 s on one H100.", "search for a molecule's low forms with the learned potential OrbMol-v2, 6 runs (2 to 17 atoms): 12 to 56 s each on 8 vCPUs (AMD EPYC).", "r²SCAN+rVV10 relaxation of a molecule in our DFT code, with the learned potential OrbMol-v2 choosing the steps, 6 runs (2 to 17 atoms): 12 to 38 s each on 16 vCPUs (AMD EPYC).", "r²SCAN+rVV10 single point of a molecule in our DFT code, with a search for lower electronic states, 6 runs (2 to 17 atoms): 32 to 147 s each on 8 vCPUs (AMD EPYC, AMD EPYC 9755).", "rev-vdW-DF2 single point of a molecule in our DFT code, with a search for lower electronic states, 6 runs (2 to 17 atoms): 18 to 106 s each on 8 vCPUs (AMD EPYC, AMD EPYC 9755).", "RPBE single point of a molecule in our DFT code, with a search for lower electronic states, 6 runs (2 to 17 atoms): 9 to 48 s each on 8 vCPUs (AMD EPYC, AMD EPYC 9755).", "HSE06-D3(BJ) single point of a molecule in our DFT code, with a search for lower electronic states, 4 runs (2 to 13 atoms): 19 to 41 s each on 8 vCPUs (AMD EPYC).", "ωB97M-V single point of a molecule in our DFT code, with a search for lower electronic states, 2 runs (2 to 5 atoms): 66 to 72 s each on 8 vCPUs (AMD EPYC).", "HSE06-D3(BJ) single point of a molecule in our DFT code, with a search for lower electronic states (17 atoms): 37 s on 16 vCPUs (AMD EPYC).", "ωB97M-V single point of a molecule in our DFT code, with a search for lower electronic states (17 atoms): 197 s on 16 vCPUs (Intel Xeon).", "HSE06-D3(BJ) single point of a molecule in our DFT code, with a search for lower electronic states (5 atoms): 10 s on one H200.", "ωB97M-V single point of a molecule in our DFT code, with a search for lower electronic states, 3 runs (5 to 13 atoms): 13 to 19 s each on one H200.", "a run of our DFT code that needed more memory, 2 runs (10 to 13 atoms): 31 to 49 s each on 8 vCPUs (AMD EPYC).", "r²SCAN+rVV10 single point of the bulk crystal in our DFT code, with a search for lower electronic states (5 atoms): 7 s on 16 vCPUs (AMD EPYC).", "rev-vdW-DF2 single point of the bulk crystal in our DFT code, with a search for lower electronic states (5 atoms): 5 s on 16 vCPUs (AMD EPYC).", "RPBE single point of the bulk crystal in our DFT code, with a search for lower electronic states (5 atoms): 6 s on 16 vCPUs (AMD EPYC).", "HSE06-D3(BJ) single point of the bulk crystal in our DFT code, with a search for lower electronic states (5 atoms): 16 s on one H200.", "ωB97M-V single point of the bulk crystal in our DFT code, with a search for lower electronic states (5 atoms): 18 s on one H100."]}